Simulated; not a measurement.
{"formula": "FePO4", "space_group": "Cmcm", "property": "refractive index and optical absorption", "method": {"name": "r²SCAN+U by independent particles, moved to HSE06's gap, without excitons, local fields, phonons or spin–orbit coupling", "program": "dft", "known_error": "We have no test on magnets, and in our tests on 54 other crystals with direct gaps over 1.2 eV, it missed the refractive index measured below the gap by 3% on average."}, "notes": ["In a magnet one shift for all transitions is crude, and those within an ion's own shell, which colour many such crystals, are missing.", "The onsets share the error of HSE06's gap. In our tests on 44 magnetic insulators of 3d metals, HSE06 missed the measured gap, mostly an edge of absorption, by 0.7 eV on average, and was usually too wide.", "Coordinates of k are in the reciprocal axes of the conventional cell.", "The remaining notes are on the crystal's structure and ground state.", "In our tests on oxides, the gap in r²SCAN with a U missed measured ones by 0.5 eV on average, and was about as often too wide as too narrow.", "r²SCAN+U can choose the wrong magnetic order, or give one to a crystal that really has none."], "caution": "The crystal's structure or ground state is in some doubt; see the notes after the results.", "values": {"refractive_index_at_long_wavelengths": 1.91, "electronic_permittivity": 3.63, "refractive_index_at_589_nm": 1.98, "refractive_index_at_589_nm_by_polarisation": {"along a": 1.89, "along b": 2.08, "along c": 1.95}, "birefringence_at_long_wavelengths": 0.155, "birefringence_at_589_nm": 0.194, "abbe_number": 16, "onset_of_direct_absorption_at_1_per_μm_eV": 3.56, "onset_above_band_gap_eV": 0.17, "onset_of_direct_absorption_at_10_per_μm_eV": 3.75, "direct_absorption_at_589_nm_per_μm": 0, "efficiency_of_an_ideal_solar_cell_0.5_μm_thick_by_direct_absorption_percent": 1.0}, "measured": ["Measured on FePO4 (phase not stated): refractive index 1.75 (at 589 nm, middle principal value).", "Measured on FePO4 (heterosite, Pnma): refractive index 1.89 (at 589 nm, middle principal value, natural mineral, may contain Mn).", "Measured on FePO4 (heterosite, Pnma): refractive index 1.86 (at 589 nm, least principal value, natural mineral, may contain Mn).", "Measured on FePO4 (heterosite, Pnma): refractive index 1.91 (at 589 nm, greatest principal value, natural mineral, may contain Mn).", "Measured on FePO4 (phase not stated): refractive index 1.77 (at 589 nm, greatest principal value)."], "structure": {"cell": {"a": 5.233, "b": 7.805, "c": 6.363}, "sites": [["Fe", "4a", 0, 0, 0], ["P", "4c", 0, 0.3491, 0.25], ["O", "8f", 0, 0.2423, 0.0511], ["O", "8g", 0.2432, 0.4659, 0.25]], "relaxed_in": "r²SCAN+U (U = 2.5 eV on Fe)", "starting_structure": "a calculated one from the Materials Project"}, "ground_state": {"method": "r²SCAN+U", "program": "dft", "energy_above_hull_meV_per_atom": 0, "magnetic_order": "antiferromagnetic"}, "notes_on_the_results": {"notes": ["Every transition is moved up by 1.07 eV, which makes the least direct gap 3.39 eV, as in HSE06. That is also its band gap.", "The transition across r²SCAN+U's least direct gap, at the zone-boundary point k = (0, 1, 0), is forbidden or nearly so: its Kane energy 2|p|²/m is under 0.01 eV. No transition at that point up to 3.0 eV higher has a mean Kane energy of 1 eV.", "Some polarisation reaches 1 per μm at 3.50 eV, and at 3.67 eV all of them do, a spread of 0.16 eV. By axis, it is first reached at 3.50 eV along a, 3.67 eV along b and 3.58 eV along c.", "Up to 10 eV, the mean ε₂, smoothed, has peaks of 3.9 at 4.4 eV, 2.2 at 5.8 eV, 1.9 at 6.6 eV and 0.90 at 7.9 eV.", "The remaining notes are on the crystal's structure and ground state.", "In rougher runs, whose k-points may differ, another magnetic order has nearly the lowest one's energy, and a gap in r²SCAN+U that is about 0.3 eV narrower."]}, "run_times": {"this_property": ["HSE06 single point (12 atoms, 64 k-points, spin-polarised): 72 s on 16 vCPUs (AMD EPYC).", "r²SCAN+U single point with independent-particle optics, 2 runs (12 atoms, 320 k-points, spin-polarised): 19 s (1 k-point for the optics, 27 empty bands) and 4.2 min (42 empty bands) on 16 vCPUs.", "Together these used 91 vCPU-minutes."]}}